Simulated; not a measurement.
{"formula": "TlBeScS3", "space_group": "Cmcm", "property": "orbital make-up of the electronic states", "method": {"name": "r²SCAN, with Löwdin's projections of the states", "program": "our DFT code", "known_error": "In our tests on 61 crystals, our DFT code and VASP agreed within 0.05 eV on a centre and 1 point on a share nine times in ten, but another choice of orbitals often changes a share by 10 to 60% of itself, and typically moves a centre by 0.1 eV, or by 0.3 for an early metal's d and 0.7 for a metal's p."}, "notes": ["Our DFT code projects the states on free atoms' orbitals, made orthogonal by Löwdin's method, and our own script averages over energy, so counts and shares are approximate.", "A shell's centre is the mean energy of the middle 80% of its filled states, over all its element's atoms, and its marks are the means around their 10% and 90% points. Its count includes its share of the bonds, so a formally empty shell has one too.", "Energies are from the valence-band top, and states are counted down to −17 eV. A shell may have gaps between its marks, so its centre is a mean and needn't be a level. Weight in a distant band can pull a mark far out, and the centre too.", "The shares of the highest filled and the lowest empty state are means over any states that are degenerate with them. Those within 0.3 eV can differ, since a flatter band nearby can outweigh that state.", "The rest of the states lies in shells that aren't named, such as most elements' outer s, or in no orbital, as between the atoms. Most metals' empty p shells aren't projected on, so their neighbours' counts and shares take in part of that weight.", "The d shell of Sc is wide enough to take in part of the neighbours' states, so its weight in the filled states can be too high.", "These states are calculated without spin–orbit coupling, which would split Tl 6p.", "The remaining notes are on the crystal's structure and ground state.", "The gap in r²SCAN is typically 20 to 30% too narrow, by our tests."], "values": {"filled_shells": {"Tl 6s": {"electrons_per_atom": 1.9, "centre_eV": -4.29, "lower_mark_eV": -5.9, "upper_mark_eV": -1.4}, "Tl 6p": {"electrons_per_atom": 0.8, "centre_eV": null, "lower_mark_eV": null, "upper_mark_eV": -1.6}, "Sc 3d": {"electrons_per_atom": 1.6, "centre_eV": null, "lower_mark_eV": null, "upper_mark_eV": -1.5}, "S 3p": {"electrons_per_atom": 4.7, "centre_eV": -2.58, "lower_mark_eV": -4.7, "upper_mark_eV": -1.1}}, "shares_within_0.3_eV_of_the_valence_band_top_percent": {"S 3p": 78, "Tl 6s": 18, "Tl 6p": 2, "Sc 3d": 1, "the rest": 2}, "shares_within_0.3_eV_of_the_conduction_band_bottom_percent": {"Sc 3d": 76, "Tl 6p": 10, "S 3p": 6, "the rest": 8}, "shares_of_the_highest_filled_state_percent": {"S 3p": 78, "Tl 6s": 20, "Tl 6p": 1, "the rest": 1}, "shares_of_the_lowest_empty_state_percent": {"Sc 3d": 93, "Tl 6p": 1, "the rest": 6}}, "structure": {"cell": {"a": 3.669, "b": 14.32, "c": 9.867}, "sites": [["Tl", "4c", 0, 0.2538, 0.25], ["Be", "4c", 0, 0.5367, 0.25], ["Sc", "4a", 0, 0, 0], ["S", "4c", 0, 0.9482, 0.25], ["S", "8f", 0, 0.3848, 0.5713]], "relaxed_in": "r²SCAN", "starting_structure": "a calculated one from the Open Quantum Materials Database"}, "ground_state": {"method": "r²SCAN", "program": "our DFT code", "energy_above_hull_meV_per_atom": 37, "magnetic_order": "none"}, "notes_on_the_results": {"notes": ["Part of Tl 6p lies far down, among the s bands, which pull its lower mark down to −12.6 eV, and can pull its centre too, which comes out at −4.71 eV, so neither is given as a value.", "Part of Sc 3d lies far down, among the s bands, which pull its lower mark down to −9.7 eV, and can pull its centre too, which comes out at −3.12 eV, so neither is given as a value."]}, "run_times": {"this_property": ["Our DFT code, r²SCAN single point with density of states (12 atoms, 147 k-points, 1,536-point k-mesh for the density of states): 32 s on 16 vCPUs (Intel Xeon)."]}}